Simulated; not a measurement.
{"formula": "ScZr2Au", "space_group": "P4mm", "property": "magnetic moments under pressure", "method": {"name": "r²SCAN, from cells of slightly less and more volume with the shape and atoms relaxed, at 0 K", "program": "dft", "known_error": "In our tests of r²SCAN on three strongly magnetic metals, the net moment's fall with pressure was within 12% of the measured one in two of them, but three times too small in YFe₂, and in 29 crystals whose d ln m/d ln V was 1 or more, another meta-GGA found no magnetic order in half, and typically differed by a factor of two in the rest."}, "notes": ["The values leave out spin–orbit coupling."], "caution": "The crystal's structure or ground state is in some doubt; see the notes after the results.", "values": {"log_moment_slope_with_log_volume": 0.53, "hydrostatic_bulk_modulus_GPa": 96.1}, "structure": {"cell": {"a": 3.257, "c": 8.173}, "sites": [["Sc", "1a", 0, 0, 0], ["Zr", "1a", 0, 0, 0.4524], ["Zr", "1b", 0.5, 0.5, 0.7167], ["Au", "1b", 0.5, 0.5, 0.2146]], "relaxed_in": "r²SCAN", "starting_structure": "a calculated one from the Alexandria database"}, "ground_state": {"method": "r²SCAN", "program": "dft", "energy_above_hull_meV_per_atom": 93, "magnetic_order": "ferromagnetic", "kind_of_order_is_decided_in_this_method": false}, "notes_on_the_results": {"notes": ["With 2% less and more volume (steps of 0.02 in ln V), and the shape and atoms relaxed, in the same magnetic order, the pressure changes by +1.99 and −1.85 GPa, which is a bulk modulus of 96.1 GPa. Each 1% of volume changes a by 0.32% and c by 0.35%.", "The integral of the spin density's size, which is 0.22 μB per atom, changes by −1.32% when squeezed and by +0.82% when stretched, so d ln m/d ln V is 0.53. The net moment changes by −0.009 and +0.005 μB per formula unit.", "The remaining notes are on the crystal's structure and ground state.", "The magnetic order is undecided, since the lowest states are too close to rank with confidence. DFT often gives a metal weak moments that the real one lacks, so this one's may not be real."]}, "run_times": {"this_property": ["r²SCAN relaxation in a fixed cell, 7 runs (4 atoms, 2,400 k-points, spin-polarised): from 16 s (1 step) to 81 s (4 steps) on 16 vCPUs, summing to 4.0 min."]}}